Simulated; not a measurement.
{"formula": "C7H10S2", "space_group": "Fdd2", "property": "band gap", "method": {"name": "HSE06, without phonons or spin–orbit coupling, but for the values that name the coupling", "program": "dft", "known_error": "In our tests on crystals of molecules or rare-gas atoms, HSE06's gap was 2 to 4.6 eV narrower than our G₀W₀'s and 3.8 narrower than one measured band gap, though 0.3 above one edge of absorption."}, "notes": ["HSE06's band edges were sought on its k-mesh, at points where the ground state's bands lie at or near their edges, and where its own levels pointed to a narrower gap. So a place that symmetry doesn't fix is usually taken from those bands, and is only rough.", "Coordinates of k are in the reciprocal axes of the conventional cell."], "structure": {"cell": {"a": 11.059, "b": 40.119, "c": 6.458}, "sites": [["C", "16b", 0.0436, 0.185, 0], ["C", "16b", 0.0609, 0.2144, 0.1416], ["C", "16b", 0.0516, 0.3404, 0.5526], ["C", "16b", 0.0659, 0.3245, 0.1636], ["C", "16b", 0.0764, 0.3147, 0.3883], ["C", "16b", 0.0956, 0.0353, 0.1941], ["C", "16b", 0.1024, 0.4247, 0.1132], ["H", "16b", 0.0032, 0.0422, 0.2349], ["H", "16b", 0.0368, 0.3659, 0.5036], ["H", "16b", 0.0441, 0.4057, 0.1823], ["H", "16b", 0.0734, 0.3025, 0.0644], ["H", "16b", 0.0474, 0.4464, 0.0732], ["H", "16b", 0.092, 0.2075, 0.2962], ["H", "16b", 0.0928, 0.0176, 0.0654], ["H", "16b", 0.0982, 0.3376, 0.6991], ["H", "16b", 0.125, 0.2319, 0.0715], ["H", "16b", 0.117, 0.0929, 0.8645], ["S", "16b", 0.0822, 0.1559, 0.6307], ["S", "16b", 0.087, 0.2657, 0.673]], "relaxed_in": "r²SCAN+rVV10", "starting_structure": "a measured one from the Crystallography Open Database"}, "values": {"band_gap_eV": 4.75, "gap_type": "indirect", "valence_top_at": "Γ", "conduction_bottom_at": "near k = (0.72, 0, 0)", "least_direct_gap_eV": 4.85, "least_direct_gap_at": "near k = (0, 0, 0.18)", "band_gap_with_spin_orbit_eV": 4.74}, "ground_state": {"method": "r²SCAN+rVV10", "program": "dft", "energy_above_hull_meV_per_atom": 137, "band_gap_eV": 3.7, "magnetic_order": "none"}, "notes_on_the_results": {"notes": ["The gap with spin–orbit coupling is HSE06's, less the 0.01 eV that the coupling takes from the gap in r²SCAN on this structure.", "The remaining notes are on the crystal's structure and ground state.", "Its volume ends 8% smaller than in the measured structure from which it began. The calculation leaves out thermal and zero-point expansion."]}, "run_times": {"this_property": ["HSE06 single point with band energies (76 atoms, 9 k-points, bands at 6 k-points): 65 s on 16 vCPUs (AMD EPYC).", "r²SCAN single point, 2 runs (76 atoms): 11 s (15 k-points) and 22 s (72 k-points) on 16 vCPUs.", "r²SCAN single point with band energies, 2 runs (76 atoms, 15 k-points): 21 s (bands at 27 k-points) and 34 s (bands at 47 k-points) on 16 vCPUs (AMD EPYC).", "r²SCAN+SOC single point with band energies (76 atoms, 15 k-points, with a search for the band edges over many further k-points): 3.5 min on 16 vCPUs (Intel Xeon).", "Together these used 97 vCPU-minutes.", "Of these, the runs added for a study of the band edges with spin–orbit coupling (methods run: r²SCAN, r²SCAN+SOC) used 79 vCPU-minutes.", "A calculation may also rest on runs that weren't added for it."]}}